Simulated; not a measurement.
{"formula": "Ba2PoO5", "space_group": "C2/c", "property": "relaxed structure and formation energy", "method": {"name": "r²SCAN", "program": "our DFT code", "known_error": "On oxides and halides in our tests, it missed measured formation enthalpies by 0.07 eV per atom and volumes by 1% on average."}, "notes": ["A learned potential took the relaxation's first steps, and DFT finished it. No distortion of lower symmetry was looked for, except any that an order of spins or orbitals brings, so the crystal may be unstable against one.", "The values with spin–orbit coupling rest on a further run, with no atom moved. All the others leave it out. In our tests on six compounds, our DFT code and VASP differed by 0.01 eV per atom on average in the coupling's effect on the formation energy.", "The hull is built from a list of measured and predicted phases of these elements, in the same method. Most of those were relaxed by a learned potential and then loosely by DFT, which in a few left the potential's cell as it was.", "Without spin–orbit coupling, which lowers free atoms of Tl, Pb, Bi and Po, the cohesive energy is too high.", "The density takes Po's mass number as 209.", "A label such as O1 counts that element's sites, in the structure's order.", "The formation energy is relative to bcc Ba, simple cubic Po and O₂ molecules.", "Our list of phases has no other structure of this formula, so none was compared.", "Nearly all the compounds of Po from which the hull is built are copies of like elements' compounds, so a missing competing phase is likelier than usual.", "Polonium has no stable isotope, so this crystal is radioactive."], "caution": "Some of these results are doubtful; see the notes after them.", "values": {"formation_energy_eV_per_atom": -2.023, "energy_above_hull_meV_per_atom": 7, "cohesive_energy_eV_per_atom": 4.58, "band_gap_eV": 1.76, "gap_is_direct": false, "least_direct_gap_eV": 1.79, "density_g_per_cm3": 6.86, "volume_Å3_per_atom": 17.07, "magnetic_order": "none", "formation_energy_with_spin_orbit_eV_per_atom": -1.934, "band_gap_with_spin_orbit_eV": 1.78, "least_direct_gap_with_spin_orbit_eV": 1.82, "dimensions_of_bonding": 3, "is_polar": false, "nearest_neighbours_Å": {"Po–O": 2.01, "Ba–O": 2.63}, "neighbours": {"Ba": "7 O at 2.63 to 2.97 Å", "Po": "6 O (2 at 2.01, 2 at 2.03 and 2 at 2.17 Å) [PoO₆ octahedron, angles 85 to 95°]", "O1": "2 Po at 2.17 Å (132° apart) and 2 Ba at 2.97 Å", "O2": "1 Po at 2.01 Å and 3 Ba (1 at 2.63, 1 at 2.66 and 1 at 2.80 Å)", "O3": "1 Po at 2.03 Å and 3 Ba (2 at 2.68 and 1 at 2.83 Å)"}, "shortest_distances_of_other_pairs_Å": {"Ba–Ba": 3.75, "Ba–Po": 3.78, "Po–Po": 3.96}, "lowest_mixture_of_other_formulas": [{"formula": "Ba3PoO6", "space_group": "P2_1/c", "share_of_atoms": 0.625, "formation_energy_eV_per_atom": -2.269, "structure_is_by_analogy": true}, {"formula": "BaPoO3", "space_group": "I4/mcm", "share_of_atoms": 0.312, "formation_energy_eV_per_atom": -1.952, "structure_is_by_analogy": true}, {"formula": "O2", "space_group": "C2/m", "share_of_atoms": 0.062, "formation_energy_eV_per_atom": -0.028, "structure_is_from": "the Materials Project"}], "energy_above_that_mixture_meV_per_atom": 7}, "structure": {"cell": {"a": 13.281, "b": 6.229, "c": 7.923, "beta": 123.57}, "sites": [["Ba", "8f", 0.1618, 0.4928, 0.4856], ["Po", "4a", 0, 0, 0], ["O", "4e", 0, 0.8578, 0.25], ["O", "8f", 0.0557, 0.2908, 0.1305], ["O", "8f", 0.1739, 0.0959, 0.6271]], "relaxed_in": "r²SCAN", "before_relaxation": {"source": "a guess, made by putting other elements into another crystal's structure, with its cell estimated from like compounds, by learned potentials and a fit to DFT's volumes", "space_group": "C2/c", "cell": {"a": 13.28, "b": 6.197, "c": 7.862, "beta": 123.35}, "sites": [["Ba", "8f", 0.1616, 0.4926, 0.4851], ["Po", "4a", 0, 0, 0], ["O", "4e", 0, 0.856, 0.25], ["O", "8f", 0.0551, 0.2941, 0.1312], ["O", "8f", 0.1746, 0.0945, 0.6277]]}}, "notes_on_the_results": {"notes": ["Through its 7 O, Ba shares a face with 1 Ba, edges with 4 Ba and 2 Po, and corners with 2 Ba and 4 Po. Through its 6 O, Po shares edges with 4 Ba, and corners with 8 Ba and 2 Po (Po–O–Po 132°).", "The relaxed crystal is itself among the listed phases, one built by analogy with a form of Ba₂TeO₅.", "No moments survive from a start with parallel spins.", "The band gap is indirect, from the zone-boundary point k = (0.5, 0.5, 0) to Γ. The least direct gap lies at Γ. Here k is in the reciprocal axes of the conventional cell.", "Spin–orbit coupling narrows the gap in r²SCAN little, if at all. In our tests on such compounds of Pb, Bi or Po, that gap was typically 20 to 30% narrower than HSE06's, which may itself be too wide."]}, "run_times": {"relaxation_and_ground_state": ["The learned potential PET-MAD, first guess at the structure, which DFT may not use (16 atoms): 14 s on 4 vCPUs (AMD EPYC).", "Our DFT code, r²SCAN single point, 2 runs (16 atoms): 13 s (30 k-points) and 36 s (36 k-points, spin-polarised) on 4 vCPUs (Intel Xeon).", "Our DFT code, r²SCAN single point (16 atoms, 144 k-points): 13 s on 16 vCPUs (Intel Xeon).", "Our DFT code, r²SCAN relaxation (16 atoms, 36 k-points, 9 steps): 50 s on 16 vCPUs (Intel Xeon).", "Our DFT code, r²SCAN single point with band energies (16 atoms, 36 k-points, bands at 78 k-points): 13 s on 16 vCPUs (Intel Xeon).", "Our DFT code, r²SCAN single point with band energies (16 atoms, 36 k-points, bands at 36 k-points): 28 s on 4 vCPUs (Intel Xeon).", "Our DFT code, r²SCAN+SOC single point with band energies (16 atoms, 30 k-points, bands at 11 k-points): 53 s on 16 vCPUs (Intel Xeon).", "Together these used 40 vCPU-minutes."]}}